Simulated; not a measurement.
{"series": "Crystals in P4/mmm with 1 Zn and 1 X in the primitive cell: Hall coefficients", "what_changes": "the element X, and at times its site or the structure's type", "about": "These values are gathered from the members' own records, and the series may have further members that aren't given here. A pair of members is compared in the methods that have both. The methods disagree on it if two put it in opposite orders, each by more than any stated margin, and it's otherwise too close to tell if one is within that margin. Signs are counted likewise. A percentage is null where the mean size is within the margin. Agreement between methods doesn't show that they're right.", "quantities": [{"quantity": "the mean weak-field Hall coefficient at 295 K, for equal mean free paths, in 1e-10 m³/C", "methods_and_checks": ["Plane-wave PAW DFT, on perfect crystals at zero pressure, some of which may really be disordered, or stable only at another pressure or temperature. The main method is r²SCAN. Every method takes the main one's 0 K lattice. The transport is semiclassical, and the scattering isn't calculated: all states are assumed to have equal paths. The mean is a third of the Hall tensor's trace, and is negative for electrons. Our Hall coefficients missed their lab check, which was fixed beforehand for equal paths. In 15 nonmagnetic compounds at room temperature, two of them silicides and none an aluminide, the main method's differed from the measured ones by a median 59%, with one sign wrong, and 5 of 14 elements' signs were wrong too. For equal times the compounds' differed by 57%, with no sign wrong. With the phonons' own scattering they differed by 39%, with no sign wrong, in the 14 that gave a value. Most of the measurements are of films or were read off figures, and three doubtful ones were left out. Other studies of three of our worst misses, which we looked for only afterwards, differ from those used by up to tenfold and lie nearer to ours, so these figures may overstate our errors up to twofold."], "members": [{"member": "NiZn (P4/mmm)", "note": "In HSE06 the program warned of a possible lower state, with a gap or unpaired spins, though true metals can get that warning too. None was searched for. In r²SCAN its bands' parts of the mean Hall coefficient for equal paths nearly cancel, so unequal scattering could change even its sign. In r²SCAN its ρλ differs 2.2-fold between directions, so a polycrystal's Hall coefficient can lie far from this mean.", "r²SCAN": 0.175, "PBEsol": 0.123, "LAK": 0.224, "HSE06": 0.295}, {"member": "PdZn (P4/mmm)", "note": "The mean Hall coefficient's sign depends on the scattering: r²SCAN's for equal paths is the opposite of that for equal times and the phonons' own scattering in r²SCAN, PBEsol and RPBE, and so may be wrong. In r²SCAN its bands' parts of the mean Hall coefficient for equal paths nearly cancel, so unequal scattering could change even its sign. In r²SCAN its ρλ differs 2-fold between directions, so a polycrystal's Hall coefficient can lie far from this mean.", "r²SCAN": -0.042, "PBEsol": -0.025, "LAK": -0.094, "HSE06": 0.071, "r²SCAN with spin–orbit coupling": -0.04}, {"member": "PtZn (P4/mmm)", "r²SCAN": 1.17, "PBEsol": 1.17, "LAK": 1.14, "HSE06": 1.28, "r²SCAN with spin–orbit coupling": 1.13}], "agreement": {"margin": 0.05, "all methods": {"on_each_member's_sign": {"agree": 2, "disagree": 1}, "on_each_pair's_order": {"agree": 3, "disagree": 0}}, "PBEsol against r²SCAN": {"on_each_member's_sign": {"agree": 2, "disagree": 0, "too_close_to_tell": 1}, "on_each_pair's_order": {"agree": 3, "disagree": 0}, "mean_difference": -0.0117, "mean_absolute_difference_as_percent_of_the_mean_size": 5.0, "mean_absolute_difference_in_changes_between_members_as_percent_of_their_mean_size": 5.7}, "LAK against r²SCAN": {"on_each_member's_sign": {"agree": 2, "disagree": 0, "too_close_to_tell": 1}, "on_each_pair's_order": {"agree": 3, "disagree": 0}, "mean_difference": -0.011, "mean_absolute_difference_as_percent_of_the_mean_size": 9.4, "mean_absolute_difference_in_changes_between_members_as_percent_of_their_mean_size": 8.3}, "HSE06 against r²SCAN": {"on_each_member's_sign": {"agree": 2, "disagree": 0, "too_close_to_tell": 1}, "on_each_pair's_order": {"agree": 3, "disagree": 0}, "mean_difference": 0.114, "mean_absolute_difference_as_percent_of_the_mean_size": 24.7, "mean_absolute_difference_in_changes_between_members_as_percent_of_their_mean_size": 0.8}, "r²SCAN with spin–orbit coupling against r²SCAN": {"on_each_member's_sign": {"agree": 1, "disagree": 0, "too_close_to_tell": 1}, "on_each_pair's_order": {"agree": 1, "disagree": 0}, "mean_difference": -0.019, "mean_absolute_difference_as_percent_of_the_mean_size": 3.5, "mean_absolute_difference_in_changes_between_members_as_percent_of_their_mean_size": 3.5}}}, {"quantity": "the mean weak-field Hall coefficient at 295 K, for equal relaxation times, in 1e-10 m³/C", "methods_and_checks": ["Plane-wave PAW DFT, on perfect crystals at zero pressure, some of which may really be disordered, or stable only at another pressure or temperature. The main method is r²SCAN. Every method takes the main one's 0 K lattice. The transport is semiclassical, and the scattering isn't calculated: all states are assumed to have equal times. The mean is a third of the Hall tensor's trace, and is negative for electrons. Our Hall coefficients missed their lab check, which was fixed beforehand for equal paths. In 15 nonmagnetic compounds at room temperature, two of them silicides and none an aluminide, the main method's differed from the measured ones by a median 59%, with one sign wrong, and 5 of 14 elements' signs were wrong too. For equal times the compounds' differed by 57%, with no sign wrong. With the phonons' own scattering they differed by 39%, with no sign wrong, in the 14 that gave a value. Most of the measurements are of films or were read off figures, and three doubtful ones were left out. Other studies of three of our worst misses, which we looked for only afterwards, differ from those used by up to tenfold and lie nearer to ours, so these figures may overstate our errors up to twofold."], "members": [{"member": "NiZn (P4/mmm)", "note": "In HSE06 the program warned of a possible lower state, with a gap or unpaired spins, though true metals can get that warning too. None was searched for. In r²SCAN its bands' parts of the mean Hall coefficient for equal paths nearly cancel, so unequal scattering could change even its sign. In r²SCAN its ρλ differs 2.2-fold between directions, so a polycrystal's Hall coefficient can lie far from this mean.", "r²SCAN": 0.354, "PBEsol": 0.322, "LAK": 0.408, "HSE06": 0.311}, {"member": "PdZn (P4/mmm)", "note": "The mean Hall coefficient's sign depends on the scattering: r²SCAN's for equal paths is the opposite of that for equal times and the phonons' own scattering in r²SCAN, PBEsol and RPBE, and so may be wrong. In r²SCAN its bands' parts of the mean Hall coefficient for equal paths nearly cancel, so unequal scattering could change even its sign. In r²SCAN its ρλ differs 2-fold between directions, so a polycrystal's Hall coefficient can lie far from this mean.", "r²SCAN": 0.278, "PBEsol": 0.303, "LAK": 0.278, "HSE06": 0.287, "r²SCAN with spin–orbit coupling": 0.282}, {"member": "PtZn (P4/mmm)", "r²SCAN": 0.419, "PBEsol": 0.448, "LAK": 0.409, "HSE06": 0.396, "r²SCAN with spin–orbit coupling": 0.448}], "agreement": {"margin": 0.05, "all methods": {"on_each_member's_sign": {"agree": 3, "disagree": 0}, "on_each_pair's_order": {"agree": 1, "disagree": 0, "too_close_to_tell": 2}}, "PBEsol against r²SCAN": {"on_each_member's_sign": {"agree": 3, "disagree": 0}, "on_each_pair's_order": {"agree": 2, "disagree": 0, "too_close_to_tell": 1}, "mean_difference": 0.00733, "mean_absolute_difference_as_percent_of_the_mean_size": 8.2, "mean_absolute_difference_in_changes_between_members_as_percent_of_their_mean_size": 43.3}, "LAK against r²SCAN": {"on_each_member's_sign": {"agree": 3, "disagree": 0}, "on_each_pair's_order": {"agree": 2, "disagree": 0, "too_close_to_tell": 1}, "mean_difference": 0.0147, "mean_absolute_difference_as_percent_of_the_mean_size": 6.1, "mean_absolute_difference_in_changes_between_members_as_percent_of_their_mean_size": 45.4}, "HSE06 against r²SCAN": {"on_each_member's_sign": {"agree": 3, "disagree": 0}, "on_each_pair's_order": {"agree": 2, "disagree": 0, "too_close_to_tell": 1}, "mean_difference": -0.019, "mean_absolute_difference_as_percent_of_the_mean_size": 7.1, "mean_absolute_difference_in_changes_between_members_as_percent_of_their_mean_size": 36.9}, "r²SCAN with spin–orbit coupling against r²SCAN": {"on_each_member's_sign": {"agree": 2, "disagree": 0}, "on_each_pair's_order": {"agree": 1, "disagree": 0}, "mean_difference": 0.0165, "mean_absolute_difference_as_percent_of_the_mean_size": 4.7, "mean_absolute_difference_in_changes_between_members_as_percent_of_their_mean_size": 17.7}}}, {"quantity": "the mean weak-field Hall coefficient at 295 K, for the phonons' own scattering, in 1e-10 m³/C", "methods_and_checks": ["Plane-wave PAW DFT, on perfect crystals at zero pressure, some of which may really be disordered, or stable only at another pressure or temperature. The main method is r²SCAN. The linearised Boltzmann equation was solved at 295 K, at each functional's own 0 K lattice and without spin–orbit coupling, with harmonic phonons and their couplings from density-functional perturbation theory. It leaves out thermal expansion, anharmonicity, defects and all other scattering. The mean is a third of the Hall tensor's trace, and is negative for electrons. Our Hall coefficients missed their lab check, which was fixed beforehand for equal paths. In 15 nonmagnetic compounds at room temperature, two of them silicides and none an aluminide, the main method's differed from the measured ones by a median 59%, with one sign wrong, and 5 of 14 elements' signs were wrong too. For equal times the compounds' differed by 57%, with no sign wrong. With the phonons' own scattering they differed by 39%, with no sign wrong, in the 14 that gave a value. Most of the measurements are of films or were read off figures, and three doubtful ones were left out. Other studies of three of our worst misses, which we looked for only afterwards, differ from those used by up to tenfold and lie nearer to ours, so these figures may overstate our errors up to twofold."], "members": [{"member": "NiZn (P4/mmm)", "note": "In HSE06 the program warned of a possible lower state, with a gap or unpaired spins, though true metals can get that warning too. None was searched for. In r²SCAN its ρλ differs 2.2-fold between directions, so a polycrystal's Hall coefficient can lie far from this mean.", "r²SCAN": 0.17, "PBEsol": 0.169, "RPBE": 0.122}, {"member": "PdZn (P4/mmm)", "note": "In r²SCAN its ρλ differs 2-fold between directions, so a polycrystal's Hall coefficient can lie far from this mean.", "r²SCAN": 0.527, "PBEsol": 0.533, "RPBE": 0.424}, {"member": "PtZn (P4/mmm)", "r²SCAN": 0.669, "PBEsol": 0.71, "RPBE": 0.603}], "agreement": {"margin": 0.05, "all methods": {"on_each_member's_sign": {"agree": 3, "disagree": 0}, "on_each_pair's_order": {"agree": 3, "disagree": 0}}, "PBEsol against r²SCAN": {"on_each_member's_sign": {"agree": 3, "disagree": 0}, "on_each_pair's_order": {"agree": 3, "disagree": 0}, "mean_difference": 0.0153, "mean_absolute_difference_as_percent_of_the_mean_size": 3.5, "mean_absolute_difference_in_changes_between_members_as_percent_of_their_mean_size": 8.4}, "RPBE against r²SCAN": {"on_each_member's_sign": {"agree": 3, "disagree": 0}, "on_each_pair's_order": {"agree": 3, "disagree": 0}, "mean_difference": -0.0723, "mean_absolute_difference_as_percent_of_the_mean_size": 15.9, "mean_absolute_difference_in_changes_between_members_as_percent_of_their_mean_size": 11.0}}}, {"quantity": "the transverse magnetoresistance at 295 K, in 10 T and for a path of 10 nm, in %", "methods_and_checks": ["Plane-wave PAW DFT, on perfect crystals at zero pressure, some of which may really be disordered, or stable only at another pressure or temperature. The main method is r²SCAN. Every method takes the main one's 0 K lattice. The transport is semiclassical, and the scattering isn't calculated: all states are assumed to have equal paths. It's a mean over three axes at right angles, and has no lab check."], "members": [{"member": "NiZn (P4/mmm)", "note": "In HSE06 the program warned of a possible lower state, with a gap or unpaired spins, though true metals can get that warning too. None was searched for.", "r²SCAN": 0.46, "PBEsol": 0.47, "LAK": 0.44, "HSE06": 0.48}, {"member": "PdZn (P4/mmm)", "r²SCAN": 0.73, "PBEsol": 0.71, "LAK": 0.69, "HSE06": 0.71, "r²SCAN with spin–orbit coupling": 0.67}, {"member": "PtZn (P4/mmm)", "r²SCAN": 0.37, "PBEsol": 0.36, "LAK": 0.35, "HSE06": 0.39, "r²SCAN with spin–orbit coupling": 0.32}], "agreement": {"margin": 0.01, "all methods": {"on_each_member's_sign": {"agree": 3, "disagree": 0}, "on_each_pair's_order": {"agree": 3, "disagree": 0}}, "PBEsol against r²SCAN": {"on_each_member's_sign": {"agree": 3, "disagree": 0}, "on_each_pair's_order": {"agree": 3, "disagree": 0}, "mean_difference": -0.00667, "mean_absolute_difference_as_percent_of_the_mean_size": 2.6, "mean_absolute_difference_in_changes_between_members_as_percent_of_their_mean_size": 8.3}, "LAK against r²SCAN": {"on_each_member's_sign": {"agree": 3, "disagree": 0}, "on_each_pair's_order": {"agree": 3, "disagree": 0}, "mean_difference": -0.0267, "mean_absolute_difference_as_percent_of_the_mean_size": 5.1, "mean_absolute_difference_in_changes_between_members_as_percent_of_their_mean_size": 5.6}, "HSE06 against r²SCAN": {"on_each_member's_sign": {"agree": 3, "disagree": 0}, "on_each_pair's_order": {"agree": 3, "disagree": 0}, "mean_difference": 0.00667, "mean_absolute_difference_as_percent_of_the_mean_size": 3.8, "mean_absolute_difference_in_changes_between_members_as_percent_of_their_mean_size": 11.1}, "r²SCAN with spin–orbit coupling against r²SCAN": {"on_each_member's_sign": {"agree": 2, "disagree": 0}, "on_each_pair's_order": {"agree": 1, "disagree": 0}, "mean_difference": -0.055, "mean_absolute_difference_as_percent_of_the_mean_size": 10.0, "mean_absolute_difference_in_changes_between_members_as_percent_of_their_mean_size": 2.8}}}]}